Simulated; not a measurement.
{"formula": "ZrVSe4", "space_group": "C2/m", "property": "relaxed structure and formation energy", "method": {"name": "r²SCAN+rVV10", "program": "dft", "known_error": "On layered crystals in our tests, it missed measured formation enthalpies by 0.08 eV per atom and volumes by 1.9% on average. Its competing phases and elements may have used any of our builds. Put on one zero, their energies agreed within 0.13 meV per atom in nine of ten, but about one magnetic run in fifty ended in another state."}, "notes": ["A learned potential took the relaxation's first steps, and DFT finished it. No distortion of lower symmetry was looked for, except any that an order of spins or orbitals brings, so the crystal may be unstable against one.", "The hull is built from a list of measured and predicted phases of these elements, in the same method. Most of those were relaxed by a learned potential and then loosely by DFT, which in a few left the potential's cell as it was.", "In our tests the cohesive energies of 22 transition metals missed by 0.4 eV per atom on average, and a compound carries its elements' errors in proportion.", "The states at the Fermi level are averaged over about 0.1 eV.", "A label such as Se1 counts that element's sites, in the structure's order.", "The formation energy is relative to ω-Zr (lower in r²SCAN+rVV10 than its usual form), bcc V and trigonal Se.", "Our list of phases has no other structure of this formula, so none was compared.", "Without a U, r²SCAN+rVV10 can turn an insulating sulfide or selenide with moments into a metal, as r²SCAN did GaV₄S₈ in our tests, though most such metals had no gap in HSE06 either.", "r²SCAN+rVV10 can give a metal moments that are too large, or that the real one lacks, and can choose the wrong order."], "caution": "Some of these results are doubtful; see the notes after them.", "structure": {"cell": {"a": 13.745, "b": 3.616, "c": 6.25, "beta": 116.8}, "sites": [["Zr", "2a", 0, 0, 0], ["V", "2d", 0, 0.5, 0.5], ["Se", "4i", 0.124, 0, 0.7731], ["Se", "4i", 0.3702, 0, 0.693]], "relaxed_in": "r²SCAN+rVV10", "before_relaxation": {"source": "a calculated one from the Alexandria database", "space_group": "C2/m", "cell": {"a": 14.755, "b": 3.598, "c": 6.243, "beta": 114.78}, "sites": [["Zr", "2a", 0, 0, 0], ["V", "2d", 0, 0.5, 0.5], ["Se", "4i", 0.1156, 0, 0.7634], ["Se", "4i", 0.3785, 0, 0.6985]]}}, "values": {"formation_energy_eV_per_atom": -1.152, "energy_above_hull_meV_per_atom": 78, "cohesive_energy_eV_per_atom": 4.77, "band_gap_eV": 0.0, "states_at_fermi_level_per_eV_per_atom": 0.26, "unenhanced_sommerfeld_coefficient_mJ_per_K2_per_mol_of_atoms": 0.62, "density_g_per_cm3": 5.49, "volume_Å3_per_atom": 23.1, "magnetic_order": "ferromagnetic", "kind_of_order_is_decided_in_this_method": false, "net_moment_μB_per_formula_unit": 1.1, "dimensions_of_bonding": 2, "is_polar": false, "nearest_neighbours_Å": {"V–Se": 2.54, "Zr–Se": 2.65}, "neighbours": {"Zr": "6 Se (4 at 2.65 and 2 at 2.66 Å) [ZrSe₆ octahedron, angles 86 to 94°]", "V": "6 Se (4 at 2.54 and 2 at 2.56 Å) [VSe₆ octahedron, angles 85 to 95°]", "Se1": "2 V at 2.54 Å and 1 Zr at 2.66 Å", "Se2": "1 V at 2.56 Å and 2 Zr at 2.65 Å"}, "shortest_distances_of_other_pairs_Å": {"Zr–V": 3.61, "Zr–Zr": 3.62, "V–V": 3.62}, "lowest_mixture_of_other_formulas": [{"formula": "V5Se8", "space_group": "C2/m", "share_of_atoms": 0.433, "formation_energy_eV_per_atom": -0.987, "structure_is_from": "the Materials Project"}, {"formula": "ZrSe2", "space_group": "P-3m1", "share_of_atoms": 0.3, "formation_energy_eV_per_atom": -1.57, "structure_is_from": "the Materials Project"}, {"formula": "ZrSe3", "space_group": "P2_1/m", "share_of_atoms": 0.267, "formation_energy_eV_per_atom": -1.243, "structure_is_from": "the Materials Project"}], "energy_above_that_mixture_meV_per_atom": 78}, "notes_on_the_results": {"notes": ["Through its 6 Se, Zr shares edges with 2 Zr and 4 V. Through its 6 Se, V shares edges with 4 Zr and 2 V.", "The strongest bonds, judged by their lengths, form layers, and the shortest contact between those is Se–Se at 3.58 Å.", "The magnetic order is undecided, since the lowest states are too close to rank with confidence.", "Its electrons could fill whole bands, but these overlap the next by at least 0.72 eV."]}, "run_times": {"relaxation_and_ground_state": ["The learned potential PET-OMat, first guess at the structure, which DFT may not use (6 atoms): 9 s on 4 vCPUs (AMD EPYC).", "r²SCAN+rVV10 single point, 2 runs (6 atoms): 12 s (384 k-points, light settings) and 14 s (60 k-points, spin-polarised) on 4 vCPUs (AMD EPYC).", "r²SCAN+rVV10 single point, 20 runs (spin-polarised, light settings): from 6 s (6 atoms, 400 k-points) to 99 s (24 atoms, 140 k-points) on 16 vCPUs (AMD EPYC), summing to 7.5 min.", "r²SCAN+rVV10 relaxation, 6 runs (spin-polarised): from 10 s (6 atoms, 288 k-points, 2 steps) to 33 s (12 atoms, 150 k-points, 7 steps) on 16 vCPUs (AMD EPYC), summing to 2.5 min.", "r²SCAN+rVV10 single point with band energies (6 atoms, 648 k-points, bands at 414 k-points, spin-polarised): 25 s on 16 vCPUs (AMD EPYC).", "Together these used 2.8 vCPU-hours."]}}